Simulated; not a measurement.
{"formula": "Ta2C", "space_group": "Pnnm", "property": "surface energy and work function", "of": {"face": "(1 1 0)", "termination": "Ta, with Ta at 1.14 Å and 2 C at 1.51 Å beneath it as cut"}, "method": {"name": "r²SCAN on a slab", "program": "dft", "known_error": "In our r²SCAN tests, work functions were 0.2 eV too low on average and up to 0.7 (37 faces of 16 crystals), and five elements' mean surface energies within 21% of measurement; compounds' are untested."}, "notes": ["The surface stress is rough: in our test on one face of a metal, it went from 0.8 to 1.9 N/m with the mesh and the thickness.", "The cut breaks 44.3 Ta–Ta (2.92 to 3.15 Å) and 8.9 Ta–C (2.24 Å) bonds per nm², for the two new faces together.", "The slab is bare and stoichiometric. A learned potential (PET-OMat) chose its cut and starting positions, from which r²SCAN relaxed it. A reconstruction may have been missed, and no other thickness was tried.", "The values leave out spin–orbit coupling."], "structure": {"cell": {"a": 4.902, "b": 5.511, "c": 3.06}, "sites": [["Ta", "4g", 0.2419, 0.3449, 0], ["C", "2a", 0, 0, 0]], "relaxed_in": "r²SCAN", "starting_structure": "a calculated one from the Alexandria database", "slab": {"atoms": 24, "thickness_A": 14.7, "surface_cell": {"a": 3.06, "b": 7.38, "gamma": 90.0}}}, "values": {"surface_energy_J_per_m2": 3.2, "work_function_eV": 3.83, "tensile_surface_stress_averaged_over_directions_N_per_m": 2.1, "outer_atoms_move_out_from_slab_middle_A": {"Ta": -0.17}}, "ground_state": {"method": "r²SCAN", "program": "dft", "energy_above_hull_meV_per_atom": 44, "magnetic_order": "none"}, "notes_on_the_results": {"notes": ["The remaining notes are on the crystal's structure and ground state.", "The crystal lies 44 meV per atom above another structure of this formula, a measured one (COD 8101059) in space group P-3m1."]}, "run_times": {"this_property": ["The learned potential PET-OMat, first guess at the structure, which DFT may not use (6 atoms): 9 s on 4 vCPUs (AMD EPYC).", "The learned potential PET-OMat, screening and relaxations of candidate slabs, 4 runs (at most 112 atoms): from 34 s (1 face) to 2.5 min (14 faces) on 16 vCPUs, summing to 4.5 min.", "r²SCAN relaxation in a fixed cell, 4 runs (cell with vacuum): from 26 s (18 atoms, 96 k-points, 6 steps) to 48 s (36 atoms, 36 k-points, 8 steps) on 16 vCPUs (AMD EPYC), summing to 2.2 min.", "r²SCAN single point, 8 runs: from 10 s (6 atoms, 2,520 k-points) to 39 s (36 atoms, 81 k-points, cell with vacuum) on 16 vCPUs (AMD EPYC), summing to 2.9 min.", "Together these used 2.6 vCPU-hours.", "These runs were for 4 cuts of its faces together."]}}